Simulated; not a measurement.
{"formula": "Cu2BeSnS4", "space_group": "I-42m", "property": "spin–orbit splittings at the band edges", "method": {"name": "r²SCAN with spin–orbit coupling", "program": "dft", "known_error": "In our tests on 11 semiconductors with no atom heavier than tellurium, r²SCAN's split-off energies were typically 5% under the measured ones (in Carrier and Wei, arXiv:cond-mat/0403409), while its gaps are usually too narrow, and its spin splittings have had only one test against measurement (Sakano et al., arXiv:1205.3005)."}, "notes": ["The bands, and so the gap, were made self-consistent with spin–orbit coupling, with no atom moved.", "The remaining notes are on the crystal's structure and ground state.", "The ground state's two gaps alone don't show whether spin–orbit coupling has inverted the bands.", "r²SCAN puts Cu's and Ag's filled d levels too high, so such a compound's gap is typically 0.6 to 1.1 eV too narrow, and can close."], "caution": "Some of these results are doubtful; see the notes after them.", "structure": {"cell": {"a": 5.23, "c": 10.708}, "sites": [["Cu", "4d", 0, 0.5, 0.25], ["Be", "2a", 0, 0, 0], ["Sn", "2b", 0, 0, 0.5], ["S", "8i", 0.2243, 0.2243, 0.1255]], "relaxed_in": "r²SCAN", "starting_structure": "a calculated one, made by putting other elements into a structure from the Materials Project or the Crystallography Open Database and relaxing it with the learned potential PET-OMat"}, "values": {"r²SCAN_gap_without_the_coupling_eV": 0.34, "r²SCAN_gap_with_the_coupling_eV": 0.32, "valence_top_at": "Γ", "conduction_bottom_at": "Γ", "valence_spin_splitting_meV": 0, "valence_spin_splitting_coefficient_α_eV_Å": 0.06, "conduction_spin_splitting_meV": 2, "conduction_spin_splitting_coefficient_α_eV_Å": 0.27}, "ground_state": {"method": "r²SCAN", "program": "dft", "energy_above_hull_meV_per_atom": 26, "magnetic_order": "none"}, "notes_on_the_results": {"notes": ["r²SCAN's gap with the coupling, 0.32 eV, is well under HSE06's with spin–orbit coupling, 1.15, which can make the spin splittings many times too large.", "Without the coupling, neither edge is a threefold level that lies clear of the other bands, so no split-off energy is given.", "Spins at the valence edge: the band's two branches lie within 1 meV of each other. Near Γ they part by 2αk, with a linear coefficient α of 0.06 eV Å across [0 0 1] and next to nothing along it. The two branches carry next to no spin.", "Spins at the conduction edge: the band's two branches lie 2.4 meV apart. The edge lies 0.004 Å⁻¹ from Γ, where time reversal makes them meet, and under 1 meV lower than the band there. Near Γ they part by 2αk, with a linear coefficient α of 0.27 eV Å across [0 0 1] and next to nothing along it. The spins turn the opposite way to k as k goes round the point, in Dresselhaus's pattern. Their component along any one axis makes up at most 50% of their squared length, with each direction of k weighted by its splitting squared."]}, "run_times": {"this_property": ["r²SCAN+SOC single point with band energies (8 atoms, 5×5×5 k-mesh, with a search for the band edges): 40 s on 16 vCPUs (AMD EPYC)."]}}